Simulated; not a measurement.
{"formula": "Ni6RhPt", "space_group": "P4/mmm", "property": "magnetocrystalline anisotropy and orbital moments", "method": {"name": "r²SCAN with spin–orbit coupling, in the projected form, by second variation, summed by tetrahedra, without the spins' canting", "program": "dft", "known_error": "On 20 ferromagnetic metals in our tests, given their measured structures and orders, it had the measured easy direction for 16 and the anisotropy constant within a factor of two for 10, but another order can reverse its sign. r²SCAN has no unique form for spins that can tilt. On 60 random magnets with small cells, in the DFT code but with smearing, older PAW data and coarser k-meshes, the spin–orbit part in its multicollinear form, which we trust less, differed from the projected form's by a median of 21%, and had the other sign for 6."}, "notes": ["The anisotropy field is 2K/M, the magnetic hardness is √(K/μ₀M²), and the bound on the energy product is for a coercivity as large as that field.", "With so heavy an element, second variation can be a third off a self-consistent result.", "The anisotropy is for 0 K, and includes the dipolar energy. We haven't tested the orbital moments against measurements.", "An element's sites are numbered as they come in the structure.", "The remaining notes are on the crystal's structure and ground state.", "The magnetic orders were compared without spin–orbit coupling, which is strong on Rh, and can change which is lowest.", "r²SCAN can give a metal moments that are too large, or that the real one lacks, and can choose the wrong order."], "values": {"anisotropy_constant_MJ_per_m3": 2.34, "anisotropy_energy_meV_per_magnetic_atom": 0.2, "easy_axis": "c", "direction_is_clear_of_the_k_point_error": true, "anisotropy_field_T": 7.3, "magnetic_hardness_parameter": 2.13, "bound_on_the_energy_product_kJ_per_m3": 128, "spin_magnetisation_T": 0.8, "orbital_moments_μB": {"spins along c": {"Ni1": 0.056, "Ni2": -0.001, "Ni3": 0.062, "Rh": 0.067, "Pt": 0.126}, "spins along a": {"Ni1": 0.071, "Ni2": 0.041, "Ni3": 0.046, "Rh": 0.067, "Pt": 0.124}}}, "structure": {"cell": {"a": 3.608, "c": 7.204}, "sites": [["Ni", "1a", 0, 0, 0], ["Ni", "1b", 0, 0, 0.5], ["Ni", "4i", 0, 0.5, 0.2466], ["Rh", "1c", 0.5, 0.5, 0], ["Pt", "1d", 0.5, 0.5, 0.5]], "relaxed_in": "r²SCAN", "starting_structure": "a calculated one from the Alexandria database"}, "ground_state": {"method": "r²SCAN", "program": "dft", "energy_above_hull_meV_per_atom": 7, "magnetic_order": "ferromagnetic"}, "notes_on_the_results": {"notes": ["Spin–orbit coupling is added to the collinear state by second variation. In r²SCAN the spin moments within atomic spheres are Ni1 0.99, Ni2 0.91, Ni3 0.95, Rh 0.87, Pt 0.34 μB. The magnetic atoms are taken to be those of Ni1, Ni2, Ni3 and Rh.", "The easy axis is c. Spins at right angles to it, along a, cost 0.196 meV per magnetic atom more, so K = 2.34 MJ/m³, to within about 0.12 from the k-points and how they are summed.", "In meV per magnetic atom, the energy along a less that along c is made of +0.175 from spin–orbit coupling in second variation with smearing, +0.021 from removing the smearing and +0.000 from the dipolar fields between the atoms (without a sample's shape). Half the change in each element's spin–orbit energy is Ni +0.008, Rh −0.031, Pt +0.153. That splits what two elements cause together equally between them, and would add up to the first part if second order were exact.", "Orbital moments are means over a site's atoms, projected on orthogonalised (Löwdin) atomic orbitals, in second variation, and positive where parallel to the atom's spin.", "The dipolar part is summed over the spin density of the run without spin–orbit coupling. It leaves out each atom's field on itself, taking an atom to be all the points that lie nearest to it.", "In its projected form, r²SCAN sees the spin density only along the direction that is being tested, so a tilt of the spins away from that direction has no exchange field. Symmetry lets the spins cant when they lie along some of these directions. The projected form leaves out the energy of that canting, which can exceed the whole anisotropy, and reverse its sign.", "The finest k-mesh has 11,664 points. The directions' energies are summed on it by tetrahedra, which have no smearing but converge more slowly with the k-mesh. The density, the spin and orbital moments and the elements' shares have a Gaussian smearing of 0.1 eV. The PAW data and the cutoff, of 627 eV, are the defaults of the DFT code."]}, "run_times": {"this_property": ["r²SCAN single point (8 atoms, 432 k-points, spin-polarised): 34 s on 4 vCPUs (Intel Xeon).", "NumPy and SciPy, dipolar sum over the spin density: 6 s on 4 vCPUs (Intel Xeon).", "r²SCAN single point with force-theorem magnetic anisotropy, continued from the converged state, 2 runs (8 atoms, 432 k-points, spin-polarised): 4.0 min (3,456-point k-mesh for the non-self-consistent bands) and 8.5 min (11,664-point k-mesh for the non-self-consistent bands) on 4 vCPUs (Intel Xeon).", "Together these used 52 vCPU-minutes."]}}